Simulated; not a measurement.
{"material": "amorphous Si₀.₉Hf₀.₁O₁.₂₂N₀.₅₂ on GaN", "family": "amorphous insulators on GaN and silicon carbide", "design": {"channel": "GaN", "host": "Si", "guest": "Hf", "share": 0.1, "nitrogen": 0.3}, "what": "one periodic stack of amorphous Si₀.₉Hf₀.₁O₁.₂₂N₀.₅₂ and GaN(0001), with two interfaces", "formula": "Ga120Hf5H18N146O62Si41", "method": "Quenched from the melt with the learned potential PET-MAD, and partly relaxed in r²SCAN with the channel's inner planes held. The barriers use this stack's line-up, HSE06 edges for the channel, and dielectric-dependent PBE0 edges for the vibrating glass. The channel is two mirrored halves, whose backs are capped with hydrogen and face each other across a gap.", "check_against_measurements": {"summary": "Barriers for holes were compared with 18 photoemission values from three groups, mostly of simple oxides on GaN. A change of insulator within one group's values was 0.63 eV off, against 1.03 eV for predicting no change, but among the metal oxides alone it was hardly better than predicting no change. Barriers for electrons failed the same check (1.6 eV off, no better than no change), and oxynitrides, the interface's own dipole and the other properties are unchecked.", "properties": {"barrier for holes": {"bar": "missed, with an error in a change of 0.63 eV, where 0.5 was allowed and predicting no change gives 1.03", "least_change_taken_as_resolved": "0.65 eV"}}, "failed": {"barrier for electrons": "an error in a change of 1.63 eV, against a bar of 0.50 and 1.60 for predicting no change"}}, "known_limit": "Against 12 measured cases on GaN and SiC, ten of this method's conduction edges were within about 0.8 eV, as often high as low. MgO's was about 3 eV too low, and that of an oxide of Al and Ti 1.5 eV too high. So a change in the barrier for electrons between insulators was no better than predicting none.", "caveats": ["By our own rule, a cell is partly crystallised if its cations' strongest Bragg peak is over half a perfect crystal's. Glassy ones have 0.15 to 0.4 of it, and some lie between.", "The hybrid's gaps of these glasses can miss those of real films by about 2 eV either way. Silica's is 9.9 eV against a measured 8.9 (Afanas'ev and Stesmans, 2000), and MgO's barriers on GaN are 2.3 eV for holes and 0.1 for electrons, against a measured 1.2 and 2.8 (Supardan and colleagues, 2019)."], "against_photoemission": "This very pair wasn't compared. In the check's SiO₂ on GaN, the barrier for holes is within 0.1 eV of the median of 2 series of measurements (whose values span 1.2 eV). Nitrogen moves the valence edge, and this design may miss by another amount.", "quench_ps": 13.8, "partly_crystallised": false, "strongest_bragg_peak_of_the_cations": 0.194, "barriers_ev": {"electrons": null, "holes": null}, "r2scan_gap_at_one_k_point_ev": 0.074, "largest_force_left_ev_angstrom": 0.109, "structure_from_learned_potential": {"lattice_angstrom": [[9.567, 5.524, 0.0], [-9.567, 5.524, 0.0], [0.0, 0.0, 47.994]], "sites_fractional": [["Ga", 0.9977, 0.4968, 0.5833], ["Ga", 0.1656, 0.8282, 0.5816], ["Ga", 0.0093, 0.0026, 0.5856], ["Ga", 0.1707, 0.3398, 0.5886], ["Ga", 0.3402, 0.6714, 0.5812], ["Ga", 0.3392, 0.1634, 0.5837], ["Ga", 0.5103, 0.5084, 0.5859], ["Ga", 0.6779, 0.8408, 0.5836], ["Ga", 0.5051, 0.9994, 0.5796], ["Ga", 0.6718, 0.333, 0.5894], ["Ga", 0.8349, 0.6653, 0.5846], ["Ga", 0.8395, 0.1663, 0.5803], ["N", 0.1669, 0.662, 0.5706], ["N", 0.3331, 0.9972, 0.5688], ["N", 0.1742, 0.1729, 0.5734], ["N", 0.3385, 0.499, 0.5723], ["N", 0.5099, 0.8339, 0.5691], ["N", 0.5053, 0.3357, 0.5741], ["N", 0.6741, 0.6712, 0.5709], ["N", 0.8456, 0.0031, 0.5695], ["N", 0.6729, 0.1714, 0.5713], ["N", 0.8322, 0.4996, 0.5717], ["N", 0.0003, 0.8326, 0.5718], ["N", 0.0072, 0.3358, 0.5705], ["Ga", 0.1661, 0.6655, 0.5297], ["Ga", 0.3327, 0.9999, 0.529], ["Ga", 0.1672, 0.1682, 0.5314], ["Ga", 0.3336, 0.498, 0.531], ["Ga", 0.5018, 0.8331, 0.5291], ["Ga", 0.5015, 0.3341, 0.5316], ["Ga", 0.6676, 0.6672, 0.5303], ["Ga", 0.8349, 0.9998, 0.5295], ["Ga", 0.6681, 0.1691, 0.5302], ["Ga", 0.8324, 0.4995, 0.5308], ["Ga", 0.999, 0.8333, 0.5304], ["Ga", 0.0024, 0.3344, 0.5301], ["N", 0.0, 0.5, 0.5172], ["N", 0.1667, 0.8333, 0.5172], ["N", 0.0, 0.0, 0.5172], ["N", 0.1667, 0.3333, 0.5172], ["N", 0.3333, 0.6667, 0.5172], ["N", 0.3333, 0.1667, 0.5172], ["N", 0.5, 0.5, 0.5172], ["N", 0.6667, 0.8333, 0.5172], ["N", 0.5, 0.0, 0.5172], ["N", 0.6667, 0.3333, 0.5172], ["N", 0.8333, 0.6667, 0.5172], ["N", 0.8333, 0.1667, 0.5172], ["Ga", 0.0, 0.5, 0.4764], ["Ga", 0.1667, 0.8333, 0.4764], ["Ga", 0.0, 0.0, 0.4764], ["Ga", 0.1667, 0.3333, 0.4764], ["Ga", 0.3333, 0.6667, 0.4764], ["Ga", 0.3333, 0.1667, 0.4764], ["Ga", 0.5, 0.5, 0.4764], ["Ga", 0.6667, 0.8333, 0.4764], ["Ga", 0.5, 0.0, 0.4764], ["Ga", 0.6667, 0.3333, 0.4764], ["Ga", 0.8333, 0.6667, 0.4764], ["Ga", 0.8333, 0.1667, 0.4764], ["N", 0.1667, 0.6667, 0.463], ["N", 0.3333, 1.0, 0.463], ["N", 0.1667, 0.1667, 0.463], ["N", 0.3333, 0.5, 0.463], ["N", 0.5, 0.8333, 0.463], ["N", 0.5, 0.3333, 0.463], ["N", 0.6667, 0.6667, 0.463], ["N", 0.8333, 1.0, 0.463], ["N", 0.6667, 0.1667, 0.463], ["N", 0.8333, 0.5, 0.463], ["N", 0.0, 0.8333, 0.463], ["N", 1.0, 0.3333, 0.463], ["Ga", 0.1667, 0.6667, 0.4223], ["Ga", 0.3333, 1.0, 0.4223], ["Ga", 0.1667, 0.1667, 0.4223], ["Ga", 0.3333, 0.5, 0.4223], ["Ga", 0.5, 0.8333, 0.4223], ["Ga", 0.5, 0.3333, 0.4223], ["Ga", 0.6667, 0.6667, 0.4223], ["Ga", 0.8333, 1.0, 0.4223], ["Ga", 0.6667, 0.1667, 0.4223], ["Ga", 0.8333, 0.5, 0.4223], ["Ga", 0.0, 0.8333, 0.4223], ["Ga", 1.0, 0.3333, 0.4223], ["N", 0.0, 0.5, 0.4089], ["N", 0.1667, 0.8333, 0.4089], ["N", 0.0, 0.0, 0.4089], ["N", 0.1667, 0.3333, 0.4089], ["N", 0.3333, 0.6667, 0.4089], ["N", 0.3333, 0.1667, 0.4089], ["N", 0.5, 0.5, 0.4089], ["N", 0.6667, 0.8333, 0.4089], ["N", 0.5, 0.0, 0.4089], ["N", 0.6667, 0.3333, 0.4089], ["N", 0.8333, 0.6667, 0.4089], ["N", 0.8333, 0.1667, 0.4089], ["Ga", 0.0, 0.5, 0.3681], ["Ga", 0.1667, 0.8333, 0.3681], ["Ga", 0.0, 0.0, 0.3681], ["Ga", 0.1667, 0.3333, 0.3681], ["Ga", 0.3333, 0.6667, 0.3681], ["Ga", 0.3333, 0.1667, 0.3681], ["Ga", 0.5, 0.5, 0.3681], ["Ga", 0.6667, 0.8333, 0.3681], ["Ga", 0.5, 0.0, 0.3681], ["Ga", 0.6667, 0.3333, 0.3681], ["Ga", 0.8333, 0.6667, 0.3681], ["Ga", 0.8333, 0.1667, 0.3681], ["N", 0.1667, 0.6667, 0.3548], ["N", 0.3333, 1.0, 0.3548], ["N", 0.1667, 0.1667, 0.3548], ["N", 0.3333, 0.5, 0.3548], ["N", 0.5, 0.8333, 0.3548], ["N", 0.5, 0.3333, 0.3548], ["N", 0.6667, 0.6667, 0.3548], ["N", 0.8333, 1.0, 0.3548], ["N", 0.6667, 0.1667, 0.3548], ["N", 0.8333, 0.5, 0.3548], ["N", 0.0, 0.8333, 0.3548], ["N", 1.0, 0.3333, 0.3548], ["H", 0.3333, 1.0, 0.3336], ["H", 0.1667, 0.1667, 0.3336], ["H", 0.3333, 0.5, 0.3336], ["H", 0.5, 0.8333, 0.3336], ["H", 0.6667, 0.6667, 0.3336], ["H", 0.6667, 0.1667, 0.3336], ["H", 0.8333, 0.5, 0.3336], ["H", 0.0, 0.8333, 0.3336], ["H", 1.0, 0.3333, 0.3336], ["Ga", 0.0006, 0.4996, 0.0064], ["Ga", 0.1604, 0.8322, 0.998], ["Ga", 0.0035, 0.0095, 0.0005], ["Ga", 0.1687, 0.3388, 0.0034], ["Ga", 0.3344, 0.6687, 0.9978], ["Ga", 0.3258, 0.1573, 0.9978], ["Ga", 0.4999, 0.4985, 0.0065], ["Ga", 0.6672, 0.8366, 0.0065], ["Ga", 0.501, 0.0065, 0.9997], ["Ga", 0.665, 0.3346, 0.9975], ["Ga", 0.8395, 0.669, 0.9979], ["Ga", 0.8323, 0.175, 0.9963], ["N", 0.1689, 0.6681, 0.0126], ["N", 0.3287, 0.9935, 0.0134], ["N", 0.1703, 0.1713, 0.0144], ["N", 0.338, 0.5076, 0.014], ["N", 0.4998, 0.8366, 0.0126], ["N", 0.4953, 0.3283, 0.0123], ["N", 0.6687, 0.6683, 0.0129], ["N", 0.8332, 0.0064, 0.012], ["N", 0.6694, 0.1725, 0.0126], ["N", 0.8332, 0.5011, 0.0132], ["N", 0.9969, 0.8385, 0.0127], ["N", 0.9968, 0.3322, 0.0152], ["Ga", 0.1684, 0.6687, 0.0543], ["Ga", 0.3324, 0.9989, 0.0538], ["Ga", 0.1682, 0.1668, 0.0546], ["Ga", 0.3328, 0.5014, 0.0552], ["Ga", 0.4982, 0.8342, 0.0544], ["Ga", 0.499, 0.3298, 0.0542], ["Ga", 0.6686, 0.667, 0.0553], ["Ga", 0.8357, 0.0035, 0.0543], ["Ga", 0.668, 0.1678, 0.0534], ["Ga", 0.8318, 0.4996, 0.0544], ["Ga", 0.0002, 0.8342, 0.0536], ["Ga", 0.9985, 0.3317, 0.0554], ["N", 0.0, 0.5, 0.0675], ["N", 0.1667, 0.8333, 0.0675], ["N", 0.0, 0.0, 0.0675], ["N", 0.1667, 0.3333, 0.0675], ["N", 0.3333, 0.6667, 0.0675], ["N", 0.3333, 0.1667, 0.0675], ["N", 0.5, 0.5, 0.0675], ["N", 0.6667, 0.8333, 0.0675], ["N", 0.5, 0.0, 0.0675], ["N", 0.6667, 0.3333, 0.0675], ["N", 0.8333, 0.6667, 0.0675], ["N", 0.8333, 0.1667, 0.0675], ["Ga", 0.0, 0.5, 0.1082], ["Ga", 0.1667, 0.8333, 0.1082], ["Ga", 0.0, 0.0, 0.1082], ["Ga", 0.1667, 0.3333, 0.1082], ["Ga", 0.3333, 0.6667, 0.1082], ["Ga", 0.3333, 0.1667, 0.1082], ["Ga", 0.5, 0.5, 0.1082], ["Ga", 0.6667, 0.8333, 0.1082], ["Ga", 0.5, 0.0, 0.1082], ["Ga", 0.6667, 0.3333, 0.1082], ["Ga", 0.8333, 0.6667, 0.1082], ["Ga", 0.8333, 0.1667, 0.1082], ["N", 0.1667, 0.6667, 0.1216], ["N", 0.3333, 1.0, 0.1216], ["N", 0.1667, 0.1667, 0.1216], ["N", 0.3333, 0.5, 0.1216], ["N", 0.5, 0.8333, 0.1216], ["N", 0.5, 0.3333, 0.1216], ["N", 0.6667, 0.6667, 0.1216], ["N", 0.8333, 1.0, 0.1216], ["N", 0.6667, 0.1667, 0.1216], ["N", 0.8333, 0.5, 0.1216], ["N", 0.0, 0.8333, 0.1216], ["N", 1.0, 0.3333, 0.1216], ["Ga", 0.1667, 0.6667, 0.1623], ["Ga", 0.3333, 1.0, 0.1623], ["Ga", 0.1667, 0.1667, 0.1623], ["Ga", 0.3333, 0.5, 0.1623], ["Ga", 0.5, 0.8333, 0.1623], ["Ga", 0.5, 0.3333, 0.1623], ["Ga", 0.6667, 0.6667, 0.1623], ["Ga", 0.8333, 1.0, 0.1623], ["Ga", 0.6667, 0.1667, 0.1623], ["Ga", 0.8333, 0.5, 0.1623], ["Ga", 0.0, 0.8333, 0.1623], ["Ga", 1.0, 0.3333, 0.1623], ["N", 0.0, 0.5, 0.1757], ["N", 0.1667, 0.8333, 0.1757], ["N", 0.0, 0.0, 0.1757], ["N", 0.1667, 0.3333, 0.1757], ["N", 0.3333, 0.6667, 0.1757], ["N", 0.3333, 0.1667, 0.1757], ["N", 0.5, 0.5, 0.1757], ["N", 0.6667, 0.8333, 0.1757], ["N", 0.5, 0.0, 0.1757], ["N", 0.6667, 0.3333, 0.1757], ["N", 0.8333, 0.6667, 0.1757], ["N", 0.8333, 0.1667, 0.1757], ["Ga", 0.0, 0.5, 0.2165], ["Ga", 0.1667, 0.8333, 0.2165], ["Ga", 0.0, 0.0, 0.2165], ["Ga", 0.1667, 0.3333, 0.2165], ["Ga", 0.3333, 0.6667, 0.2165], ["Ga", 0.3333, 0.1667, 0.2165], ["Ga", 0.5, 0.5, 0.2165], ["Ga", 0.6667, 0.8333, 0.2165], ["Ga", 0.5, 0.0, 0.2165], ["Ga", 0.6667, 0.3333, 0.2165], ["Ga", 0.8333, 0.6667, 0.2165], ["Ga", 0.8333, 0.1667, 0.2165], ["N", 0.1667, 0.6667, 0.2298], ["N", 0.3333, 1.0, 0.2298], ["N", 0.1667, 0.1667, 0.2298], ["N", 0.3333, 0.5, 0.2298], ["N", 0.5, 0.8333, 0.2298], ["N", 0.5, 0.3333, 0.2298], ["N", 0.6667, 0.6667, 0.2298], ["N", 0.8333, 1.0, 0.2298], ["N", 0.6667, 0.1667, 0.2298], ["N", 0.8333, 0.5, 0.2298], ["N", 0.0, 0.8333, 0.2298], ["N", 1.0, 0.3333, 0.2298], ["H", 0.3333, 1.0, 0.251], ["H", 0.1667, 0.1667, 0.251], ["H", 0.3333, 0.5, 0.251], ["H", 0.5, 0.8333, 0.251], ["H", 0.6667, 0.6667, 0.251], ["H", 0.6667, 0.1667, 0.251], ["H", 0.8333, 0.5, 0.251], ["H", 0.0, 0.8333, 0.251], ["H", 1.0, 0.3333, 0.251], ["Si", 0.1584, 0.088, 0.94], ["Si", 0.693, 0.1734, 0.7551], ["N", 0.6021, 0.2178, 0.779], ["O", 0.3482, 0.7011, 0.7069], ["O", 0.8125, 0.511, 0.7807], ["O", 0.3479, 0.915, 0.6617], ["Hf", 0.984, 0.6904, 0.7914], ["Si", 0.5025, 0.2062, 0.7207], ["O", 0.0759, 0.2062, 0.8695], ["O", 0.4201, 0.7011, 0.9075], ["O", 0.0283, 0.3515, 0.8316], ["O", 0.9537, 0.7841, 0.7556], ["N", 0.8996, 0.3015, 0.6668], ["O", 0.8256, 0.6509, 0.626], ["Si", 0.1199, 0.2955, 0.8973], ["O", 0.1562, 0.5915, 0.9204], ["Si", 0.3289, 0.9369, 0.6295], ["Si", 0.3097, 0.7111, 0.9314], ["N", 0.8791, 0.4557, 0.9284], ["O", 0.6894, 0.5416, 0.9168], ["O", 0.263, 0.3313, 0.8291], ["Si", 0.7617, 0.8113, 0.8597], ["Si", 0.6145, 0.513, 0.706], ["O", 0.1687, 0.8159, 0.621], ["N", 0.2996, 0.8608, 0.9325], ["O", 0.1695, 0.9925, 0.6682], ["N", 0.9335, 0.8805, 0.867], ["O", 0.3591, 0.6777, 0.9605], ["O", 0.158, 0.3664, 0.9669], ["O", 0.2266, 0.452, 0.887], ["O", 0.369, 0.834, 0.7499], ["N", 0.1518, 0.2203, 0.9242], ["O", 0.0042, 0.6204, 0.6647], ["N", 0.0205, 0.0108, 0.6274], ["Si", 0.056, 0.8737, 0.8867], ["O", 0.3486, 0.9935, 0.7909], ["Si", 0.6853, 0.6173, 0.6458], ["O", 0.3574, 0.6842, 0.6193], ["O", 0.8889, 0.9935, 0.7712], ["N", 0.7395, 0.8401, 0.8221], ["Si", 0.8671, 0.0191, 0.635], ["O", 0.388, 0.1249, 0.7445], ["Si", 0.8449, 0.2835, 0.9292], ["O", 0.1099, 0.2774, 0.6835], ["Si", 0.9798, 0.6137, 0.7009], ["N", 0.8752, 0.208, 0.9582], ["O", 0.8445, 0.4628, 0.7015], ["O", 0.3027, 0.0741, 0.6213], ["Si", 0.3034, 0.9891, 0.6851], ["O", 0.4317, 0.132, 0.9157], ["O", 0.1736, 0.9591, 0.8605], ["N", 0.9882, 0.857, 0.8105], ["O", 0.7326, 0.8933, 0.6202], ["N", 0.5492, 0.5881, 0.6243], ["Si", 0.828, 0.0161, 0.7419], ["O", 0.7331, 0.6147, 0.7273], ["O", 0.5324, 0.151, 0.8446], ["Si", 0.2653, 0.7607, 0.7244], ["Si", 0.629, 0.5069, 0.8854], ["Si", 0.3873, 0.5658, 0.8837], ["O", 0.1036, 0.6324, 0.7218], ["O", 0.4379, 0.8121, 0.8001], ["Si", 0.2233, 0.359, 0.6582], ["N", 0.2859, 0.0909, 0.9608], ["N", 0.0218, 0.0854, 0.8229], ["Si", 0.7645, 0.3548, 0.7905], ["Si", 0.425, 0.149, 0.7779], ["N", 0.4376, 0.6796, 0.8568], ["Si", 0.1952, 0.1066, 0.6414], ["Si", 0.7507, 0.8736, 0.6856], ["Si", 0.4188, 0.6076, 0.6364], ["O", 0.077, 0.7628, 0.9638], ["N", 0.7824, 0.354, 0.8262], ["Hf", 0.5215, 0.7139, 0.8177], ["O", 0.6574, 0.3604, 0.9603], ["Si", 0.5229, 0.8269, 0.8791], ["O", 0.6694, 0.3349, 0.6271], ["Si", 0.6249, 0.3188, 0.8417], ["Si", 0.3916, 0.0364, 0.9431], ["Si", 0.041, 0.2359, 0.9492], ["Si", 0.0089, 0.5555, 0.9039], ["Si", 0.7585, 0.4998, 0.9419], ["O", 0.4725, 0.9711, 0.6162], ["N", 0.3439, 0.5361, 0.6663], ["O", 0.6391, 0.1887, 0.7241], ["N", 0.8492, 0.034, 0.6703], ["Si", 0.0508, 0.9566, 0.84], ["N", 0.0348, 0.7202, 0.902], ["O", 0.5431, 0.3868, 0.8252], ["N", 0.1072, 0.9501, 0.9193], ["N", 0.9637, 0.7617, 0.6991], ["Si", 0.8708, 0.7673, 0.7279], ["O", 0.8031, 0.6351, 0.9617], ["Hf", 0.9885, 0.7931, 0.6576], ["O", 0.9739, 0.4729, 0.8741], ["O", 0.8415, 0.2921, 0.7691], ["Si", 0.9531, 0.4459, 0.84], ["N", 0.8065, 0.882, 0.7194], ["O", 0.0155, 0.5938, 0.8249], ["O", 0.4698, 0.9351, 0.8812], ["O", 0.908, 0.1564, 0.7208], ["O", 0.7212, 0.1816, 0.9093], ["O", 0.4975, 0.5627, 0.7104], ["O", 0.1711, 0.7281, 0.7822], ["O", 0.6994, 0.6401, 0.8638], ["Si", 0.4039, 0.3734, 0.8108], ["O", 0.5153, 0.0491, 0.963], ["Si", 0.0944, 0.2495, 0.8365], ["O", 0.9398, 0.4394, 0.6204], ["Si", 0.8962, 0.9441, 0.8035], ["N", 0.6387, 0.3673, 0.8753], ["O", 0.5405, 0.3637, 0.7202], ["O", 0.7865, 0.7783, 0.6626], ["O", 0.5798, 0.7874, 0.6803], ["N", 0.6897, 0.8837, 0.8788], ["Si", 0.9748, 0.3271, 0.6349], ["Hf", 0.5576, 0.1433, 0.8862], ["Hf", 0.8054, 0.4266, 0.6586], ["O", 0.4541, 0.5304, 0.7998], ["O", 0.2508, 0.8872, 0.7107], ["O", 0.8795, 0.1644, 0.6196], ["N", 0.2974, 0.27, 0.6479], ["O", 0.6918, 0.0252, 0.7521], ["N", 0.6637, 0.5089, 0.6719], ["N", 0.141, 0.371, 0.6278], ["Si", 0.3322, 0.8434, 0.7827], ["O", 0.4284, 0.1418, 0.6908], ["O", 0.0304, 0.0753, 0.963], ["Si", 0.9388, 0.198, 0.6877], ["Si", 0.1245, 0.8134, 0.9319], ["Si", 0.4408, 0.646, 0.6931], ["O", 0.3639, 0.2475, 0.7884], ["O", 0.4699, 0.4839, 0.8892], ["O", 0.9964, 0.3064, 0.9151]]}, "structure_after_r2scan": {"lattice_angstrom": [[9.567, 5.524, 0.0], [-9.567, 5.524, 0.0], [0.0, 0.0, 47.994]], "sites_fractional": [["Ga", 0.9944, 0.4941, 0.584], ["Ga", 0.1627, 0.8259, 0.5821], ["Ga", 0.0051, 0.9998, 0.5861], ["Ga", 0.1664, 0.337, 0.589], ["Ga", 0.3365, 0.6692, 0.5819], ["Ga", 0.3355, 0.1608, 0.5845], ["Ga", 0.5059, 0.5065, 0.5864], ["Ga", 0.6739, 0.8376, 0.5838], ["Ga", 0.5023, 0.9975, 0.5805], ["Ga", 0.6684, 0.3311, 0.5894], ["Ga", 0.8308, 0.6624, 0.5854], ["Ga", 0.8363, 0.1636, 0.5807], ["N", 0.1636, 0.6597, 0.5707], ["N", 0.3306, 0.9956, 0.5691], ["N", 0.1707, 0.1701, 0.5736], ["N", 0.3347, 0.4972, 0.5725], ["N", 0.5065, 0.832, 0.5694], ["N", 0.5015, 0.3336, 0.5741], ["N", 0.6709, 0.6686, 0.5711], ["N", 0.8423, 0.0007, 0.5696], ["N", 0.6701, 0.1688, 0.5714], ["N", 0.8301, 0.4982, 0.5718], ["N", 0.9971, 0.8302, 0.5721], ["N", 0.0036, 0.3333, 0.5706], ["Ga", 0.1658, 0.6652, 0.53], ["Ga", 0.3326, 0.9998, 0.5293], ["Ga", 0.1669, 0.1679, 0.5317], ["Ga", 0.3331, 0.4979, 0.5313], ["Ga", 0.5015, 0.833, 0.5295], ["Ga", 0.5009, 0.3338, 0.5319], ["Ga", 0.6674, 0.6669, 0.5306], ["Ga", 0.8347, 0.9996, 0.5297], ["Ga", 0.6676, 0.1686, 0.5304], ["Ga", 0.8322, 0.4996, 0.531], ["Ga", 0.9985, 0.833, 0.5307], ["Ga", 0.002, 0.3342, 0.5304], ["N", 0.0, 0.5, 0.5172], ["N", 0.1667, 0.8333, 0.5172], ["N", 0.0, 0.0, 0.5172], ["N", 0.1667, 0.3333, 0.5172], ["N", 0.3333, 0.6667, 0.5172], ["N", 0.3333, 0.1667, 0.5172], ["N", 0.5, 0.5, 0.5172], ["N", 0.6667, 0.8333, 0.5172], ["N", 0.5, 0.0, 0.5172], ["N", 0.6667, 0.3333, 0.5172], ["N", 0.8333, 0.6667, 0.5172], ["N", 0.8333, 0.1667, 0.5172], ["Ga", 0.0, 0.5, 0.4764], ["Ga", 0.1667, 0.8333, 0.4764], ["Ga", 0.0, 0.0, 0.4764], ["Ga", 0.1667, 0.3333, 0.4764], ["Ga", 0.3333, 0.6667, 0.4764], ["Ga", 0.3333, 0.1667, 0.4764], ["Ga", 0.5, 0.5, 0.4764], ["Ga", 0.6667, 0.8333, 0.4764], ["Ga", 0.5, 0.0, 0.4764], ["Ga", 0.6667, 0.3333, 0.4764], ["Ga", 0.8333, 0.6667, 0.4764], ["Ga", 0.8333, 0.1667, 0.4764], ["N", 0.1667, 0.6667, 0.463], ["N", 0.3333, 1.0, 0.463], ["N", 0.1667, 0.1667, 0.463], ["N", 0.3333, 0.5, 0.463], ["N", 0.5, 0.8333, 0.463], ["N", 0.5, 0.3333, 0.463], ["N", 0.6667, 0.6667, 0.463], ["N", 0.8333, 1.0, 0.463], ["N", 0.6667, 0.1667, 0.463], ["N", 0.8333, 0.5, 0.463], ["N", 0.0, 0.8333, 0.463], ["N", 1.0, 0.3333, 0.463], ["Ga", 0.1667, 0.6667, 0.4223], ["Ga", 0.3333, 1.0, 0.4223], ["Ga", 0.1667, 0.1667, 0.4223], ["Ga", 0.3333, 0.5, 0.4223], ["Ga", 0.5, 0.8333, 0.4223], ["Ga", 0.5, 0.3333, 0.4223], ["Ga", 0.6667, 0.6667, 0.4223], ["Ga", 0.8333, 1.0, 0.4223], ["Ga", 0.6667, 0.1667, 0.4223], ["Ga", 0.8333, 0.5, 0.4223], ["Ga", 0.0, 0.8333, 0.4223], ["Ga", 1.0, 0.3333, 0.4223], ["N", 0.0, 0.5, 0.4089], ["N", 0.1667, 0.8333, 0.4089], ["N", 0.0, 0.0, 0.4089], ["N", 0.1667, 0.3333, 0.4089], ["N", 0.3333, 0.6667, 0.4089], ["N", 0.3333, 0.1667, 0.4089], ["N", 0.5, 0.5, 0.4089], ["N", 0.6667, 0.8333, 0.4089], ["N", 0.5, 0.0, 0.4089], ["N", 0.6667, 0.3333, 0.4089], ["N", 0.8333, 0.6667, 0.4089], ["N", 0.8333, 0.1667, 0.4089], ["Ga", 0.0, 0.5, 0.3681], ["Ga", 0.1667, 0.8333, 0.3681], ["Ga", 0.0, 0.0, 0.3681], ["Ga", 0.1667, 0.3333, 0.3681], ["Ga", 0.3333, 0.6667, 0.3681], ["Ga", 0.3333, 0.1667, 0.3681], ["Ga", 0.5, 0.5, 0.3681], ["Ga", 0.6667, 0.8333, 0.3681], ["Ga", 0.5, 0.0, 0.3681], ["Ga", 0.6667, 0.3333, 0.3681], ["Ga", 0.8333, 0.6667, 0.3681], ["Ga", 0.8333, 0.1667, 0.3681], ["N", 0.1667, 0.6667, 0.3548], ["N", 0.3333, 1.0, 0.3548], ["N", 0.1667, 0.1667, 0.3548], ["N", 0.3333, 0.5, 0.3548], ["N", 0.5, 0.8333, 0.3548], ["N", 0.5, 0.3333, 0.3548], ["N", 0.6667, 0.6667, 0.3548], ["N", 0.8333, 1.0, 0.3548], ["N", 0.6667, 0.1667, 0.3548], ["N", 0.8333, 0.5, 0.3548], ["N", 0.0, 0.8333, 0.3548], ["N", 1.0, 0.3333, 0.3548], ["H", 0.3333, 1.0, 0.3336], ["H", 0.1667, 0.1667, 0.3336], ["H", 0.3333, 0.5, 0.3336], ["H", 0.5, 0.8333, 0.3336], ["H", 0.6667, 0.6667, 0.3336], ["H", 0.6667, 0.1667, 0.3336], ["H", 0.8333, 0.5, 0.3336], ["H", 0.0, 0.8333, 0.3336], ["H", 1.0, 0.3333, 0.3336], ["Ga", 1.0, 0.4988, 0.0047], ["Ga", 0.158, 0.8322, 0.9974], ["Ga", 0.0016, 0.0097, 0.9999], ["Ga", 0.1662, 0.3377, 0.0026], ["Ga", 0.332, 0.6678, 0.9977], ["Ga", 0.3231, 0.1554, 0.9976], ["Ga", 0.4992, 0.4984, 0.0053], ["Ga", 0.6656, 0.8354, 0.0057], ["Ga", 0.4979, 0.005, 0.9997], ["Ga", 0.6632, 0.3335, 0.9977], ["Ga", 0.8394, 0.6679, 0.9974], ["Ga", 0.8294, 0.1741, 0.9968], ["N", 0.1672, 0.668, 0.0126], ["N", 0.3264, 0.9925, 0.0137], ["N", 0.1685, 0.1711, 0.0143], ["N", 0.3366, 0.5064, 0.0138], ["N", 0.4983, 0.8355, 0.0126], ["N", 0.4933, 0.3279, 0.0124], ["N", 0.6678, 0.6678, 0.013], ["N", 0.8313, 0.0054, 0.0123], ["N", 0.666, 0.1708, 0.013], ["N", 0.8328, 0.5001, 0.0132], ["N", 0.995, 0.8388, 0.0127], ["N", 0.9956, 0.3322, 0.0153], ["Ga", 0.1677, 0.6683, 0.0538], ["Ga", 0.3319, 0.9986, 0.0536], ["Ga", 0.1679, 0.167, 0.0542], ["Ga", 0.3328, 0.5012, 0.0546], ["Ga", 0.498, 0.8341, 0.054], ["Ga", 0.4986, 0.33, 0.0538], ["Ga", 0.6684, 0.6669, 0.0548], ["Ga", 0.8353, 0.0032, 0.054], ["Ga", 0.6675, 0.1676, 0.0533], ["Ga", 0.8323, 0.4995, 0.0539], ["Ga", 0.9999, 0.8344, 0.0533], ["Ga", 0.9985, 0.3323, 0.055], ["N", 0.0, 0.5, 0.0675], ["N", 0.1667, 0.8333, 0.0675], ["N", 0.0, 0.0, 0.0675], ["N", 0.1667, 0.3333, 0.0675], ["N", 0.3333, 0.6667, 0.0675], ["N", 0.3333, 0.1667, 0.0675], ["N", 0.5, 0.5, 0.0675], ["N", 0.6667, 0.8333, 0.0675], ["N", 0.5, 0.0, 0.0675], ["N", 0.6667, 0.3333, 0.0675], ["N", 0.8333, 0.6667, 0.0675], ["N", 0.8333, 0.1667, 0.0675], ["Ga", 0.0, 0.5, 0.1082], ["Ga", 0.1667, 0.8333, 0.1082], ["Ga", 0.0, 0.0, 0.1082], ["Ga", 0.1667, 0.3333, 0.1082], ["Ga", 0.3333, 0.6667, 0.1082], ["Ga", 0.3333, 0.1667, 0.1082], ["Ga", 0.5, 0.5, 0.1082], ["Ga", 0.6667, 0.8333, 0.1082], ["Ga", 0.5, 0.0, 0.1082], ["Ga", 0.6667, 0.3333, 0.1082], ["Ga", 0.8333, 0.6667, 0.1082], ["Ga", 0.8333, 0.1667, 0.1082], ["N", 0.1667, 0.6667, 0.1216], ["N", 0.3333, 1.0, 0.1216], ["N", 0.1667, 0.1667, 0.1216], ["N", 0.3333, 0.5, 0.1216], ["N", 0.5, 0.8333, 0.1216], ["N", 0.5, 0.3333, 0.1216], ["N", 0.6667, 0.6667, 0.1216], ["N", 0.8333, 1.0, 0.1216], ["N", 0.6667, 0.1667, 0.1216], ["N", 0.8333, 0.5, 0.1216], ["N", 0.0, 0.8333, 0.1216], ["N", 1.0, 0.3333, 0.1216], ["Ga", 0.1667, 0.6667, 0.1623], ["Ga", 0.3333, 1.0, 0.1623], ["Ga", 0.1667, 0.1667, 0.1623], ["Ga", 0.3333, 0.5, 0.1623], ["Ga", 0.5, 0.8333, 0.1623], ["Ga", 0.5, 0.3333, 0.1623], ["Ga", 0.6667, 0.6667, 0.1623], ["Ga", 0.8333, 1.0, 0.1623], ["Ga", 0.6667, 0.1667, 0.1623], ["Ga", 0.8333, 0.5, 0.1623], ["Ga", 0.0, 0.8333, 0.1623], ["Ga", 1.0, 0.3333, 0.1623], ["N", 0.0, 0.5, 0.1757], ["N", 0.1667, 0.8333, 0.1757], ["N", 0.0, 0.0, 0.1757], ["N", 0.1667, 0.3333, 0.1757], ["N", 0.3333, 0.6667, 0.1757], ["N", 0.3333, 0.1667, 0.1757], ["N", 0.5, 0.5, 0.1757], ["N", 0.6667, 0.8333, 0.1757], ["N", 0.5, 0.0, 0.1757], ["N", 0.6667, 0.3333, 0.1757], ["N", 0.8333, 0.6667, 0.1757], ["N", 0.8333, 0.1667, 0.1757], ["Ga", 0.0, 0.5, 0.2165], ["Ga", 0.1667, 0.8333, 0.2165], ["Ga", 0.0, 0.0, 0.2165], ["Ga", 0.1667, 0.3333, 0.2165], ["Ga", 0.3333, 0.6667, 0.2165], ["Ga", 0.3333, 0.1667, 0.2165], ["Ga", 0.5, 0.5, 0.2165], ["Ga", 0.6667, 0.8333, 0.2165], ["Ga", 0.5, 0.0, 0.2165], ["Ga", 0.6667, 0.3333, 0.2165], ["Ga", 0.8333, 0.6667, 0.2165], ["Ga", 0.8333, 0.1667, 0.2165], ["N", 0.1667, 0.6667, 0.2298], ["N", 0.3333, 1.0, 0.2298], ["N", 0.1667, 0.1667, 0.2298], ["N", 0.3333, 0.5, 0.2298], ["N", 0.5, 0.8333, 0.2298], ["N", 0.5, 0.3333, 0.2298], ["N", 0.6667, 0.6667, 0.2298], ["N", 0.8333, 1.0, 0.2298], ["N", 0.6667, 0.1667, 0.2298], ["N", 0.8333, 0.5, 0.2298], ["N", 0.0, 0.8333, 0.2298], ["N", 1.0, 0.3333, 0.2298], ["H", 0.3333, 1.0, 0.251], ["H", 0.1667, 0.1667, 0.251], ["H", 0.3333, 0.5, 0.251], ["H", 0.5, 0.8333, 0.251], ["H", 0.6667, 0.6667, 0.251], ["H", 0.6667, 0.1667, 0.251], ["H", 0.8333, 0.5, 0.251], ["H", 0.0, 0.8333, 0.251], ["H", 1.0, 0.3333, 0.251], ["Si", 0.1503, 0.0846, 0.9398], ["Si", 0.6783, 0.1664, 0.7556], ["N", 0.5861, 0.2077, 0.7796], ["O", 0.3353, 0.6922, 0.7076], ["O", 0.7951, 0.5019, 0.7818], ["O", 0.3404, 0.9101, 0.6622], ["Hf", 0.9675, 0.6805, 0.7921], ["Si", 0.4878, 0.1994, 0.7215], ["O", 0.0537, 0.1969, 0.8701], ["O", 0.4066, 0.6908, 0.9078], ["O", 0.0151, 0.3444, 0.8317], ["O", 0.941, 0.7762, 0.7559], ["N", 0.8911, 0.2947, 0.6671], ["O", 0.8162, 0.6455, 0.6262], ["Si", 0.1111, 0.2895, 0.8971], ["O", 0.1433, 0.5843, 0.9211], ["Si", 0.3225, 0.9319, 0.63], ["Si", 0.2981, 0.7036, 0.9314], ["N", 0.8689, 0.4504, 0.9287], ["O", 0.671, 0.5313, 0.9179], ["O", 0.2468, 0.3178, 0.8309], ["Si", 0.7456, 0.7998, 0.861], ["Si", 0.6024, 0.5054, 0.7063], ["O", 0.1645, 0.8095, 0.621], ["N", 0.2868, 0.8527, 0.9334], ["O", 0.1594, 0.9848, 0.6686], ["N", 0.9186, 0.872, 0.8677], ["O", 0.3512, 0.673, 0.9606], ["O", 0.1504, 0.3676, 0.9667], ["O", 0.2134, 0.4462, 0.8868], ["O", 0.3551, 0.8262, 0.7505], ["N", 0.1494, 0.2202, 0.9244], ["O", 0.9936, 0.6147, 0.6651], ["N", 0.0118, 0.0046, 0.6278], ["Si", 0.0418, 0.8671, 0.8871], ["O", 0.3309, 0.9822, 0.7914], ["Si", 0.6749, 0.61, 0.6462], ["O", 0.3503, 0.6821, 0.6199], ["O", 0.8687, 0.9815, 0.772], ["N", 0.7206, 0.8308, 0.8238], ["Si", 0.8584, 0.0129, 0.6354], ["O", 0.3725, 0.1166, 0.745], ["Si", 0.834, 0.2783, 0.9297], ["O", 0.0997, 0.2702, 0.6837], ["Si", 0.9674, 0.6064, 0.7012], ["N", 0.8687, 0.208, 0.9591], ["O", 0.8325, 0.4544, 0.7015], ["O", 0.2934, 0.0674, 0.6216], ["Si", 0.293, 0.9811, 0.6857], ["O", 0.4218, 0.126, 0.9163], ["O", 0.1589, 0.9529, 0.861], ["N", 0.969, 0.8457, 0.8113], ["O", 0.7247, 0.8885, 0.6203], ["N", 0.54, 0.5843, 0.6245], ["Si", 0.8124, 0.0069, 0.7424], ["O", 0.722, 0.6049, 0.7276], ["O", 0.5181, 0.1408, 0.8454], ["Si", 0.2514, 0.7511, 0.7251], ["Si", 0.6141, 0.4964, 0.8859], ["Si", 0.3751, 0.5577, 0.8835], ["O", 0.0896, 0.6229, 0.7223], ["O", 0.419, 0.8001, 0.8008], ["Si", 0.2151, 0.3519, 0.6588], ["N", 0.274, 0.0815, 0.9614], ["N", 0.0041, 0.0749, 0.8236], ["Si", 0.7486, 0.3454, 0.7912], ["Si", 0.4085, 0.1381, 0.7785], ["N", 0.4283, 0.6743, 0.8572], ["Si", 0.1862, 0.0999, 0.642], ["Si", 0.7366, 0.8656, 0.6858], ["Si", 0.411, 0.605, 0.6371], ["O", 0.065, 0.7536, 0.9646], ["N", 0.7674, 0.3438, 0.827], ["Hf", 0.5049, 0.7028, 0.8175], ["O", 0.6498, 0.3522, 0.9608], ["Si", 0.5139, 0.8187, 0.8802], ["O", 0.6619, 0.3321, 0.6268], ["Si", 0.6101, 0.309, 0.8425], ["Si", 0.3807, 0.0283, 0.9432], ["Si", 0.0345, 0.2374, 0.9483], ["Si", 0.9972, 0.5495, 0.9037], ["Si", 0.7463, 0.4918, 0.9418], ["O", 0.4681, 0.9708, 0.617], ["N", 0.3337, 0.5292, 0.6666], ["O", 0.625, 0.1831, 0.7246], ["N", 0.8386, 0.0264, 0.6706], ["Si", 0.0344, 0.947, 0.8403], ["N", 0.0221, 0.7139, 0.9025], ["O", 0.5248, 0.3742, 0.8264], ["N", 0.0948, 0.9433, 0.92], ["N", 0.9504, 0.7538, 0.6995], ["Si", 0.8571, 0.7592, 0.7284], ["O", 0.7894, 0.6257, 0.9621], ["Hf", 0.977, 0.7873, 0.6585], ["O", 0.9614, 0.4628, 0.8746], ["O", 0.8264, 0.284, 0.7696], ["Si", 0.9382, 0.4372, 0.8402], ["N", 0.7895, 0.8719, 0.7198], ["O", 0.0007, 0.5869, 0.8258], ["O", 0.4622, 0.9277, 0.8829], ["O", 0.8967, 0.1473, 0.7211], ["O", 0.7117, 0.1747, 0.91], ["O", 0.4894, 0.5602, 0.7108], ["O", 0.1537, 0.7156, 0.7821], ["O", 0.6859, 0.629, 0.8645], ["Si", 0.3861, 0.3602, 0.8119], ["O", 0.5055, 0.0429, 0.9632], ["Si", 0.0772, 0.2394, 0.8368], ["O", 0.9336, 0.4341, 0.6207], ["Si", 0.8768, 0.9327, 0.8045], ["N", 0.6262, 0.3581, 0.8762], ["O", 0.5236, 0.3563, 0.7206], ["O", 0.7739, 0.7707, 0.663], ["O", 0.5658, 0.7806, 0.6795], ["N", 0.6777, 0.8652, 0.8832], ["Si", 0.9679, 0.3217, 0.6355], ["Hf", 0.547, 0.1358, 0.8866], ["Hf", 0.7962, 0.4199, 0.6591], ["O", 0.4355, 0.5171, 0.8007], ["O", 0.2371, 0.8768, 0.7107], ["O", 0.8725, 0.1592, 0.6199], ["N", 0.2896, 0.2625, 0.6489], ["O", 0.6768, 0.0183, 0.7518], ["N", 0.6531, 0.5015, 0.6721], ["N", 0.1339, 0.3639, 0.6281], ["Si", 0.3143, 0.8321, 0.7832], ["O", 0.4155, 0.1342, 0.6915], ["O", 0.0244, 0.0756, 0.963], ["Si", 0.9287, 0.1903, 0.6882], ["Si", 0.112, 0.8058, 0.9323], ["Si", 0.4289, 0.6397, 0.6935], ["O", 0.3459, 0.2346, 0.7895], ["O", 0.4544, 0.4734, 0.8897], ["O", 0.9891, 0.299, 0.9167]]}, "definitions": "The barrier for holes is the channel's valence edge less the insulator's, and that for electrons is the insulator's conduction edge less the channel's. By our own rule, the glass's valence edge passes over one filled level for every 20 anions, which in oxides usually puts it 0.2 to 0.7 eV under the highest, and with nitrogen can put it further. Its conduction edge passes over up to as many empty levels that are spread over fewer than ten atoms.", "notes_on_the_results": {"why_null": "Most of this design's stacks have no gap, so charge can cross their interfaces and pin the line-up. The mean barriers are left null, as are those of each stack with no gap."}, "run_times": ["r²SCAN and HSE06 on the channel's crystal (4 atoms): 11 s on 16 vCPUs (Intel Xeon).", "melt, quench and vibrations of the glass with PET-MAD, 6 runs (115 atoms): 2,999 to 3,177 s each on 4 vCPUs (AMD EPYC).", "r²SCAN relaxation of the glass in the DFT code, 6 runs (115 atoms): 207 to 799 s each on 16 vCPUs (Intel Xeon).", "levels of the glass in the DFT code, once with HSE06 and twice with dielectric-dependent PBE0, 6 runs (115 atoms): 169 to 432 s each on 16 vCPUs (AMD EPYC, Intel Xeon).", "melt and quench of the insulator on the channel with PET-MAD, 10 runs (302 atoms): 1,277 to 2,141 s each on 16 vCPUs (AMD EPYC).", "r²SCAN relaxation of the stack in the DFT code, 10 runs (392 atoms): 553 to 1,207 s each on 16 vCPUs (Intel Xeon)."]}